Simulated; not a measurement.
{"formula": "Y3PdPt2", "space_group": "Cmmm", "property": "relaxed structure and formation energy", "method": {"name": "r²SCAN", "program": "our DFT code", "known_error": "On alloys and other crystals with few anions or none in our tests, it missed measured formation enthalpies by 0.05 eV per atom and volumes by 1.5% on average. Its competing phases and elements may have used any of our builds. Put on one zero, their energies agreed within 0.13 meV per atom in nine of ten, but about one magnetic run in fifty ended in another state."}, "notes": ["A learned potential took the relaxation's first steps, and DFT finished it. No distortion of lower symmetry was looked for, except any that an order of spins or orbitals brings, so the crystal may be unstable against one.", "The values with spin–orbit coupling rest on a further run, with no atom moved. All the others leave it out. In our tests on six compounds, our DFT code and VASP differed by 0.01 eV per atom on average in the coupling's effect on the formation energy.", "The hull is built from a list of measured and predicted phases of these elements, in the same method. Most of those were relaxed by a learned potential and then loosely by DFT, which in a few left the potential's cell as it was.", "In our tests the cohesive energies of 22 transition metals missed by 0.4 eV per atom on average, and a compound carries its elements' errors in proportion.", "The states at the Fermi level are averaged over about 0.1 eV.", "A label such as Y1 counts that element's sites, in the structure's order.", "The formation energy is relative to hcp Y (ferromagnetic in r²SCAN, unlike the real metal; the moments lower that metal by about 40 meV per Y atom), fcc Pd (ferromagnetic in r²SCAN, unlike the real metal; the moments lower that metal by about 10 meV per Pd atom) and fcc Pt.", "Our list of phases has no other structure of this formula, so none was compared."], "structure": {"cell": {"a": 4.927, "b": 14.799, "c": 3.487}, "sites": [["Y", "2a", 0, 0, 0], ["Y", "4i", 0, 0.3312, 0], ["Pd", "2c", 0.5, 0, 0.5], ["Pt", "4j", 0, 0.164, 0.5]], "relaxed_in": "r²SCAN", "before_relaxation": {"source": "a calculated one from the Alexandria database", "space_group": "Cmmm", "cell": {"a": 4.978, "b": 14.894, "c": 3.491}, "sites": [["Y", "2a", 0, 0, 0], ["Y", "4i", 0, 0.3314, 0], ["Pd", "2c", 0.5, 0, 0.5], ["Pt", "4j", 0, 0.1643, 0.5]]}}, "values": {"formation_energy_eV_per_atom": -1.158, "energy_above_hull_meV_per_atom": 59, "cohesive_energy_eV_per_atom": 5.8, "band_gap_eV": 0.0, "states_at_fermi_level_per_eV_per_atom": 0.53, "unenhanced_sommerfeld_coefficient_mJ_per_K2_per_mol_of_atoms": 1.26, "density_g_per_cm3": 9.97, "volume_Å3_per_atom": 21.18, "magnetic_order": "none", "formation_energy_with_spin_orbit_eV_per_atom": -1.134, "band_gap_with_spin_orbit_eV": 0.0, "states_at_fermi_level_with_spin_orbit_per_eV_per_atom": 0.54, "dimensions_of_bonding": 3, "is_polar": false, "nearest_neighbours_Å": {"Y–Pt": 2.99, "Y–Pd": 3.02}, "neighbours": {"Y1": "4 Pt at 2.99 Å, 4 Pd at 3.02 Å and 6 Y (2 at 3.49 and 4 at 3.51 Å)", "Y2": "6 Pt (4 at 3.02 and 2 at 3.03 Å), 2 Pd at 3.05 Å and 6 Y (2 at 3.44, 2 at 3.49 and 2 at 3.51 Å)", "Pd": "8 Y (4 at 3.02 and 4 at 3.05 Å), 4 Pt at 3.46 Å and 2 Pd at 3.49 Å", "Pt": "8 Y (2 at 2.99, 4 at 3.02 and 2 at 3.03 Å), 2 Pd at 3.46 Å and 4 Pt (2 at 3.49 and 2 at 3.54 Å)"}, "lowest_mixture_of_other_formulas": [{"formula": "Y4PdPt3", "space_group": "Pm", "share_of_atoms": 0.667, "formation_energy_eV_per_atom": -1.251, "structure_is_from": "OQMD"}, {"formula": "Y2PdPt", "space_group": "Pmc2_1", "share_of_atoms": 0.333, "formation_energy_eV_per_atom": -1.147, "structure_is_by_analogy": true}], "energy_above_that_mixture_meV_per_atom": 59}, "notes_on_the_results": {"notes": ["No lower state came from starting with parallel spins."]}, "run_times": {"relaxation_and_ground_state": ["The learned potential PET-MAD, first guess at the structure, which DFT may not use (6 atoms): 15 s on 4 vCPUs (AMD EPYC).", "Our DFT code, r²SCAN single point, 5 runs (6 atoms): from 6 s (240 k-points, light settings) to 13 s (672 k-points) on 4 vCPUs (AMD EPYC), summing to 47 s.", "Our DFT code, r²SCAN relaxation (6 atoms, 288 k-points, 4 steps): 12 s on 4 vCPUs (AMD EPYC).", "Our DFT code, r²SCAN relaxation (6 atoms, 672 k-points, 4 steps): 14 s on 16 vCPUs (AMD EPYC).", "Our DFT code, r²SCAN single point with band energies (6 atoms, 336 k-points, bands at 310 k-points): 10 s on 16 vCPUs (Intel Xeon).", "Our DFT code, r²SCAN single point with density of states (6 atoms, 140 k-points, 1,120-point k-mesh for the density of states): 15 s on 4 vCPUs (AMD EPYC).", "Our DFT code, r²SCAN+SOC single point with density of states (6 atoms, 140 k-points, 1,120-point k-mesh for the density of states): 16 s on 16 vCPUs (AMD EPYC).", "Together these used 17 vCPU-minutes."]}}